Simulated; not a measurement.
{"formula": "LaZr2Pd9", "space_group": "P4/mmm", "property": "relaxed structure and formation energy", "method": {"name": "r²SCAN", "program": "dft", "known_error": "On alloys and other crystals with few anions or none in our tests, it missed measured formation enthalpies by 0.05 eV per atom and volumes by 1.5% on average. Its competing phases and elements may have used any of our builds. Put on one zero, their energies agreed within 0.13 meV per atom in nine of ten, but about one magnetic run in fifty ended in another state."}, "notes": ["A learned potential took the relaxation's first steps, and DFT finished it. No distortion of lower symmetry was looked for, except any that an order of spins or orbitals brings, so the crystal may be unstable against one.", "The hull is built from a list of measured and predicted phases of these elements, in the same method. Most of those were relaxed by a learned potential and then loosely by DFT, which in a few left the potential's cell as it was.", "In our tests the cohesive energies of 22 transition metals missed by 0.4 eV per atom on average, and a compound carries its elements' errors in proportion.", "The states at the Fermi level are averaged over about 0.1 eV.", "A label such as Pd1 counts that element's sites, in the structure's order.", "Our list of phases has no other structure of this formula, so none was compared."], "structure": {"cell": {"a": 4.064, "c": 12.205}, "sites": [["La", "1a", 0, 0, 0], ["Zr", "2g", 0, 0, 0.3371], ["Pd", "1c", 0.5, 0.5, 0], ["Pd", "2e", 0, 0.5, 0.5], ["Pd", "2h", 0.5, 0.5, 0.3404], ["Pd", "4i", 0, 0.5, 0.1808]], "relaxed_in": "r²SCAN", "before_relaxation": {"source": "a calculated one from the Alexandria database", "space_group": "P4/mmm", "cell": {"a": 4.097, "c": 12.31}, "sites": [["La", "1a", 0, 0, 0], ["Zr", "2g", 0, 0, 0.3364], ["Pd", "1c", 0.5, 0.5, 0], ["Pd", "2e", 0, 0.5, 0.5], ["Pd", "2h", 0.5, 0.5, 0.3399], ["Pd", "4i", 0, 0.5, 0.1798]]}}, "values": {"formation_energy_eV_per_atom": -0.831, "energy_above_hull_meV_per_atom": 7, "cohesive_energy_eV_per_atom": 5.18, "band_gap_eV": 0.0, "states_at_fermi_level_per_eV_per_atom": 0.12, "unenhanced_sommerfeld_coefficient_mJ_per_K2_per_mol_of_atoms": 0.27, "density_g_per_cm3": 10.54, "volume_Å3_per_atom": 16.8, "magnetic_order": "none", "dimensions_of_bonding": 3, "is_polar": false, "nearest_neighbours_Å": {"Zr–Pd": 2.79, "Pd–Pd": 2.81, "La–Pd": 2.87}, "neighbours": {"La": "12 Pd (4 at 2.87 and 8 at 3.00 Å) [cuboctahedron]", "Zr": "12 Pd (4 at 2.79, 4 at 2.84 and 4 at 2.87 Å) [cuboctahedron]", "Pd1": "4 La at 2.87 Å and 8 Pd at 3.00 Å [cuboctahedron]", "Pd2": "8 Pd (4 at 2.81 and 4 at 2.87 Å) and 4 Zr at 2.84 Å [cuboctahedron]", "Pd3": "8 Pd at 2.81 Å and 4 Zr at 2.87 Å [cuboctahedron]", "Pd4": "2 Zr at 2.79 Å, 8 Pd (2 at 2.81, 4 at 2.87 and 2 at 3.00 Å) and 2 La at 3.00 Å [cuboctahedron]"}, "shortest_distances_of_other_pairs_Å": {"Zr–Zr": 3.98}, "lowest_mixture_of_other_formulas": [{"formula": "ZrPd3", "space_group": "P6_3/mmc", "share_of_atoms": 0.667, "formation_energy_eV_per_atom": -0.847, "structure_is_from": "the Materials Project"}, {"formula": "LaPd3", "space_group": "Pm-3m", "share_of_atoms": 0.333, "formation_energy_eV_per_atom": -0.82, "structure_is_from": "the Materials Project"}], "energy_above_that_mixture_meV_per_atom": 7}, "notes_on_the_results": {"notes": ["The formation energy is relative to double hcp La, ω-Zr (lower in r²SCAN than its usual form) and fcc Pd (ferromagnetic in r²SCAN, unlike the real metal; the moments lower that metal by about 10 meV per Pd atom).", "The relaxed crystal is itself among the listed phases, one from Alexandria.", "No lower state came from starting with parallel spins."]}, "run_times": {"relaxation_and_ground_state": ["The learned potential PET-MAD, first guess at the structure, which DFT may not use (12 atoms): 11 s on 4 vCPUs (AMD EPYC).", "r²SCAN single point, 5 runs (12 atoms): from 10 s (144 k-points, light settings) to 26 s (432 k-points) on 4 vCPUs (AMD EPYC), summing to 86 s.", "r²SCAN relaxation (12 atoms, 243 k-points, 5 steps): 11 s on 16 vCPUs (AMD EPYC).", "r²SCAN single point with band energies (12 atoms, 256 k-points, bands at 130 k-points): 14 s on 16 vCPUs (AMD EPYC).", "Together these used 13 vCPU-minutes."]}}